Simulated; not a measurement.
{"formula": "AgGaSiSe4", "space_group": "I-4", "property": "point defect", "of": {"defect": "Ga on Si's site"}, "method": {"name": "HSE06 supercell at one k-point, with the atoms held where r²SCAN+rVV10 left them after a search in PBEsol, and corrected for its size", "program": "VASP 6.6.1, with our DFT code for the band gap and the permittivities, and pydefect 0.10.1 for the correction"}, "notes": ["Charges from +1 to −1 were calculated, in a supercell of 56 atoms whose images lie 11.5 Å apart. There, at one mean-value k-point, away from Γ, VASP relaxed seven defect structures with PBEsol, and then, with r²SCAN+rVV10, the best at each charge that the defect held. A relaxation stops, often at its first step in the second functional, once it is predicted to gain under 4 meV more in the first or 8 meV in the second, and that gain is counted. One that runs out of steps may have up to 50 meV left. The size correction (after Kumagai and Oba) uses a static permittivity of 9.3 to 10.0 by axis.", "Only the nearest neighbours are listed, so longer bonds may be left out.", "The remaining notes are on the crystal's structure and ground state.", "r²SCAN+rVV10 puts Cu's and Ag's filled d levels too high, so such a compound's gap is typically 0.6 to 1.1 eV too narrow, and can close."], "caution": "Some of these results are doubtful; see the notes after them.", "values": {"host_band_gap_eV": 2.64, "stable_charges": [0, -1], "further_charges_may_be_stable": true, "transition_levels": [{"charges": "0/-1", "above_valence_band_eV": null, "below_conduction_band_eV": null}]}, "structure": {"cell": {"a": 5.749, "c": 10.253}, "sites": [["Ag", "2a", 0, 0, 0], ["Ga", "2c", 0, 0.5, 0.25], ["Si", "2b", 0, 0, 0.5], ["Se", "8g", 0.2146, 0.2336, 0.6346]], "relaxed_in": "r²SCAN+rVV10", "starting_structure": "a guess, made by putting other elements into a structure that a learned potential had relaxed, and scaling its cell"}, "ground_state": {"method": "r²SCAN+rVV10", "program": "our DFT code", "energy_above_hull_meV_per_atom": 0, "magnetic_order": "none"}, "notes_on_the_results": {"notes": ["VASP then ran HSE06 on two of the defect's structures and on the perfect cell, with the atoms held. Those are the states that were stable in r²SCAN or might become so, and the hybrid hasn't tested any other charge. The valence-band top is the perfect cell's highest level, moved by r²SCAN's step from its k-point to the true top, and the gap of 2.6 eV is HSE06's by our DFT code.", "As the Fermi level rises through the gap, the defect's charge goes from 0 to −1. (0/−1) isn't settled: at a charge of 0, the search for a trapped hole found only one that has at most a quarter of its orbital on any one atom, and whose depth this method can't give. Such a carrier can still be a small polaron that one atom shares with its neighbours. By r²SCAN or r²SCAN+rVV10, with the self-interaction taken out, most that we examined had over two thirds of their orbital on seven atoms. It isn't known whether the defect can turn positive.", "Counting from the valence-band top, the study from r²SCAN+rVV10's energies, in the same gap, has (0/−1) not settled.", "At a charge of −1, it has 4 Se at 2.40 Å, where Si had 4 Se at 2.29 Å.", "In HSE06 some of the charge is in a band at a charge of 0, so that state is left out.", "These further numbers aren't settled. A state at a charge of 0 isn't counted, since some of the charge is in a band. If it is counted, then by HSE06's own states, at 0 and −1, (0/−1) lies 0.25 eV above the valence-band top. The energy of a hole in a wide orbital depends on the cell. At its one k-point, the perfect crystal's highest filled level lies 0.07 eV below the valence-band top, and the hole gains up to 0.10 eV by exchange with itself.", "HSE06 often makes so wide a gap too narrow, by a few tenths of an eV or, in the widest, by over 2 eV, so levels may lie further from one edge or both than is given, and one just inside the true gap may be missed."], "on_the_method": {"known_error": "This sort of defect wasn't checked systematically, but donors' levels deeper than 0.1 eV were 0.3 eV from measured ones on average, and anion vacancies' 0.5 eV."}}, "run_times": {"this_property": ["Our DFT code, r²SCAN single point, 2 runs (7 atoms): 9 s (4×4×4 k-mesh) and 13 s (245 k-points) on 4 vCPUs (AMD EPYC).", "Our DFT code, r²SCAN single point with band energies, 2 runs (7 atoms, 4×4×4 k-mesh): 8 s (bands at 13 k-points) and 14 s (bands at 63 k-points) on 4 vCPUs (AMD EPYC).", "Our DFT code, HSE06 single point with band energies (7 atoms, 4×4×4 k-mesh, bands at 3 k-points): 2.2 min on 16 vCPUs (Intel Xeon).", "Our DFT code, r²SCAN single point with band energies (7 atoms, 5×5×5 k-mesh, bands at 4 k-points): 14 s on 4 vCPUs (Intel Xeon).", "Our DFT code, r²SCAN DFPT Γ-point phonons, permittivity and Born charges with their ground state (7 atoms, 5×5×5 k-mesh, further k-points of its own for the field's response): 51 s on 16 vCPUs (Intel Xeon).", "pydefect, finite-size charge corrections, 10 runs: 2 to 3 s each on 4 vCPUs, summing to 23 s.", "Its runs, timed or not, include those on the perfect crystal, and the semilocal search for the defect's structures."]}}